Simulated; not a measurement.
{"formula": "Ra2In2O5", "space_group": "Ima2", "property": "spin–orbit splittings at the band edges", "method": {"name": "r²SCAN with spin–orbit coupling", "program": "dft", "known_error": "In our tests on 11 semiconductors with no atom heavier than tellurium, r²SCAN's split-off energies were typically 5% under the measured ones (in Carrier and Wei, arXiv:cond-mat/0403409), while its gaps are usually too narrow, and its spin splittings have had only one test against measurement (Sakano et al., arXiv:1205.3005)."}, "notes": ["The bands, and so the gap, were made self-consistent with spin–orbit coupling, with no atom moved.", "Coordinates of k are in the reciprocal axes of the conventional cell.", "The remaining notes are on the crystal's structure and ground state.", "Nearly all the compounds of Ra from which the hull is built are copies of like elements' compounds, so a missing competing phase is likelier than usual.", "The gap of an oxide of Zn, Cd, In or tetravalent Sn in r²SCAN is often half the real one."], "values": {"r²SCAN_gap_without_the_coupling_eV": 1.16, "r²SCAN_gap_with_the_coupling_eV": 1.17, "valence_top_at": "Γ", "conduction_bottom_at": "Γ", "valence_spin_splitting_meV": 0, "valence_spin_splitting_coefficient_α_eV_Å": "under 0.05", "conduction_spin_splitting_meV": 0, "conduction_spin_splitting_coefficient_α_eV_Å": "under 0.05"}, "structure": {"cell": {"a": 16.945, "b": 6.203, "c": 6.092}, "sites": [["Ra", "8c", 0.1112, 0.0101, 0], ["In", "4a", 0, 0, 0.4961], ["In", "4b", 0.25, 0.5599, 0.0163], ["O", "4b", 0.25, 0.6521, 0.3433], ["O", "8c", 0.0064, 0.7459, 0.2497], ["O", "8c", 0.1366, 0.0491, 0.4784]], "relaxed_in": "r²SCAN", "starting_structure": "a guess, made by putting other elements into another crystal's structure, with its cell estimated from like compounds, by learned potentials and a fit to DFT's volumes"}, "ground_state": {"method": "r²SCAN", "program": "dft", "energy_above_hull_meV_per_atom": 10, "magnetic_order": "none"}, "notes_on_the_results": {"notes": ["Without the coupling, neither edge is a threefold level that lies clear of the other bands, so no split-off energy is given.", "Spins at the valence edge: the band's two branches lie within 1 meV of each other. Near the zone-boundary point k = (1, 0, 0) they have no splitting that is linear in k, or one with a coefficient under 0.05 eV Å.", "Spins at the conduction edge: the band's two branches lie within 1 meV of each other. Near Γ they have no splitting that is linear in k, or one with a coefficient under 0.05 eV Å. The fit gives about 0.048, which is too small to be resolved here."]}, "run_times": {"this_property": ["r²SCAN+SOC single point with band energies (18 atoms, 32 k-points, with a search for the band edges over many further k-points): 8.6 min on 16 vCPUs (Intel Xeon)."]}}